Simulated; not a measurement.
{"formula": "BeSO4", "space_group": "I-4", "property": "relaxed structure and ground state", "method": {"name": "optB86b-vdW", "program": "VASP 6.6.1", "in_general": "The crystal is relaxed with density functional theory in VASP, a plane-wave PAW code, using optB86b-vdW, a nonlocal van der Waals functional, with spin. DFT starts from a learned potential's guess (PET-MAD or PET-OMat) where that lies near the starting structure, and from the starting structure too where the guess goes far. A few collinear magnetic orders are tried wherever a moment survives, and the relaxation keeps the starting symmetry unless such an order lowers it. All this is at 0 K, for perfectly ordered crystals, without zero-point energy, spin–orbit coupling or a Hubbard U. VASP gives the energies, forces and stresses, and our own optimiser moves the atoms and the cell, with the stress corrected for the finite cutoff."}, "values": {"volume_Å3_per_atom": 11.48, "density_g_per_cm3": 2.53, "formation_energy_eV_per_atom": -1.917, "band_gap_eV": 6.97, "least_direct_gap_eV": 7.27, "magnetic_order": "none"}, "structure": {"cell": {"a": 4.449, "c": 6.959}, "sites": [["Be", "2a", 0, 0, 0], ["S", "2c", 0, 0.5, 0.25], ["O", "8g", 0.148, 0.2665, 0.13]], "relaxed_in": "optB86b-vdW", "starting_structure": "a measured one from the Crystallography Open Database", "before_relaxation": {"space_group": "I-4", "cell": {"a": 4.49, "c": 6.9}, "sites": [["Be", "2a", 0, 0, 0], ["S", "2c", 0, 0.5, 0.25], ["O", "8g", 0.128, 0.266, 0.12]]}}, "measured": ["Measured at an unlisted temperature: a = 4.490 Å and c = 6.900 Å (Tschermaks Mineralogische und Petrographische Mitteilungen 5, 227, 1955; COD 1528540). The relaxed volume is 1.0% smaller. In the measured cell, the relaxed fractional coordinates put every atom within 0.12 Å of its measured place. One Be atom's 4 nearest O in the measured crystal lie at a mean of 1.56 Å, and in the relaxed one the same atoms lie at a mean of 1.63 Å. Either the calculation or the measurement may be at fault, since published coordinates are often much less sure than the cell."], "notes_on_the_results": {"notes": ["Relaxed BeSO₄: space group I-4, 6 atoms in the primitive cell, 11.48 Å³ per atom, 2.53 g/cm³", "Neighbours: Be has 4 O at 1.63 Å [BeO₄ tetrahedron]. S has 4 O at 1.49 Å. O has 1 S at 1.49 Å and 1 Be at 1.63 Å.", "Formation energy: −1.917 eV per atom, from hcp Be (space group P6_3/mmc), orthorhombic S₈ (space group Fddd) and O₂ molecules.", "Magnetism: no moments survive from a start with parallel spins.", "Band gap (optB86b-vdW): 6.97 eV, indirect, from the zone-boundary point k = (0.5, 0, 0.5) to Γ. The least direct gap is 7.27 eV, at Γ. Here k is in the reciprocal axes of the conventional cell."]}, "run_times": {"this_calculation": ["VASP, optB86b-vdW single point, 2 runs (6 atoms): 21 s (300 k-points) and 23 s (4×4×4 k-mesh, spin-polarised, light settings) on 16 vCPUs (AMD EPYC).", "The learned potential PET-OMat, finite-difference Hessian to precondition DFT's relaxation (6 atoms): 9 s on 4 vCPUs (AMD EPYC).", "VASP, optB86b-vdW relaxation (6 atoms, 4×4×4 k-mesh, 4 steps): 44 s on 16 vCPUs (AMD EPYC).", "VASP, optB86b-vdW single point with band energies (6 atoms, 5×5×5 k-mesh, bands at 169 k-points): 38 s on 16 vCPUs (AMD EPYC).", "Together these used 34 vCPU-minutes."]}}